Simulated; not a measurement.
{"formula": "ScMg4Zn7", "space_group": "P3m1", "property": "Bader charges", "method": {"name": "r²SCAN, with Bader's analysis of the density", "program": "our DFT code", "known_error": "In our tests on over 100 crystals, our DFT code's and VASP's mean charges of an element differed by 0.01 e in the median, and by about 0.3 e at most, in perchlorates, where our DFT code's match a calculation with all the electrons."}, "notes": ["Sites are numbered by element in the order of the structure's list, and are given only where an element's atoms differ by 0.05 e or more.", "A Bader charge is not an oxidation state: in a salt it's usually smaller, and in an alloy it also counts how the atoms share the space.", "Our own script averages the atoms' charges, and gives any maximum of the density on a bond between two like atoms of a non-metal or metalloid to those atoms.", "Electrons between the atoms, as in an electride, count as an atom's unless the density has a maximum there."], "values": {"mean_charges_e": {"Sc": 1.45, "Mg": 1.47, "Zn": -1.05}, "charges_of_unlike_sites_e": {"Mg1": 1.5, "Mg2": 1.45, "Mg3": 1.55, "Mg4": 1.37, "Zn1": -0.77, "Zn2": -1.04, "Zn3": -1.14}, "mean_basin_volumes_Å3": {"Sc": 12.6, "Mg": 7.2, "Zn": 23.0}}, "structure": {"cell": {"a": 5.2, "c": 8.656}, "sites": [["Sc", "1a", 0, 0, 0], ["Mg", "1a", 0, 0, 0.3663], ["Mg", "1b", "1/3", "2/3", 0.5075], ["Mg", "1b", "1/3", "2/3", 0.8758], ["Mg", "1c", "2/3", "1/3", 0.4409], ["Zn", "1c", "2/3", "1/3", 0.9389], ["Zn", "3d", 0.4964, 0.5036, 0.1802], ["Zn", "3d", 0.8379, 0.1621, 0.6965]], "relaxed_in": "r²SCAN", "starting_structure": "a calculated one, made by putting other elements into a structure from the Materials Project or the Crystallography Open Database and relaxing it with the learned potential PET-OMat"}, "ground_state": {"method": "r²SCAN", "program": "our DFT code", "energy_above_hull_meV_per_atom": 23, "magnetic_order": "none"}, "run_times": {"this_property": ["Our DFT code, r²SCAN single point with Bader charges (12 atoms, 450 k-points): 48 s on 4 vCPUs (AMD EPYC)."]}}